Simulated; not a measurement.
{"formula": "LaCuMnSe3", "space_group": "P2_1/m", "property": "band gap and magnetic moments under pressure", "method": {"name": "r²SCAN, from cells of slightly less and more volume with the shape and atoms relaxed, at 0 K", "program": "dft", "known_error": "In our tests of r²SCAN on nine mostly stiff crystals without moments, the gap's dE/d ln V was on average 1.0 eV from the measured one and its dE/dP 7 meV per GPa, though a soft crystal's error per GPa can be many times that, and those tests say nothing of a magnet's slopes."}, "notes": ["The remaining notes are on the crystal's structure and ground state.", "r²SCAN can choose the wrong magnetic order, or give one to a crystal that really has none."], "caution": "Some of these results are doubtful; see the notes after them.", "structure": {"cell": {"a": 7.999, "b": 4.011, "c": 8.756, "beta": 103.53}, "sites": [["La", "2e", 0.1911, 0.25, 0.244], ["Cu", "2e", 0.0772, 0.25, 0.5791], ["Mn", "2e", 0.6646, 0.25, 0.1546], ["Se", "2e", 0.1014, 0.25, 0.8641], ["Se", "2e", 0.5657, 0.25, 0.8433], ["Se", "2e", 0.7589, 0.25, 0.4765]], "relaxed_in": "r²SCAN", "starting_structure": "a calculated one from the Alexandria database"}, "values": {"gap_slope_with_pressure_meV_per_GPa": -0.6, "gap_slope_with_log_volume_eV": 0.03, "least_direct_gap_slope_with_log_volume_eV": -0.33, "log_moment_slope_with_log_volume": 0.12, "hydrostatic_bulk_modulus_GPa": 56.9}, "ground_state": {"method": "r²SCAN", "program": "dft", "energy_above_hull_meV_per_atom": 24, "band_gap_eV": 1.01, "magnetic_order": "antiferromagnetic"}, "notes_on_the_results": {"notes": ["With 2% less and more volume (steps of 0.02 in ln V), and the shape and atoms relaxed, in the same magnetic order, the pressure changes by +1.18 and −1.10 GPa, which is a bulk modulus of 56.9 GPa. Each 1% of volume changes a by 0.54%, b by 0.21% and c by 0.20%, and the angles too.", "The r²SCAN gap changes by −1 meV when squeezed and by 0 meV when stretched, so dE/d ln V is 0.03 eV and dE/dP is −0.6 meV per GPa.", "The least direct gap changes by +7 meV when squeezed and by −6 meV when stretched, so its dE/d ln V is −0.33 eV and its dE/dP is 5.8 meV per GPa.", "The integral of the spin density's size, which is 0.81 μB per atom, changes by −0.25% when squeezed and by +0.24% when stretched, so d ln m/d ln V is 0.12.", "A slope of under 1 eV in the volume is within the method's error, so even its sign is unsure.", "The remaining notes are on the crystal's structure and ground state.", "Without a U, the gap in r²SCAN of a compound with moments on an open d shell can be several times too narrow."]}, "run_times": {"this_property": ["r²SCAN relaxation in a fixed cell, 11 runs (24 atoms, 80 k-points, spin-polarised): from 87 s (3 steps) to 2.6 min (5 steps) on 16 vCPUs (AMD EPYC), summing to 21 min.", "r²SCAN single point with band energies, 3 runs (24 atoms, 80 k-points, bands at 55 k-points, spin-polarised): 60 to 76 s each on 16 vCPUs (AMD EPYC), summing to 3.4 min.", "Together these used 6.4 vCPU-hours."]}}